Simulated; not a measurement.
{"formula": "AlSb", "space_group": "F-43m", "property": "a dopant's or impurity's charge states, levels and formation energy", "of": {"defect": "interstitial Mg"}, "series": ["Guests between the atoms in AlSb (F-43m)", "Mg between the atoms in different crystals"], "results": {"r²SCAN+rVV10": {"method": {"name": "r²SCAN+rVV10 supercell at one k-point, searched from several starting structures in PBEsol, corrected for its size, and set against HSE06's band edges, with the energies of the states that are stable or nearly so from a larger supercell of 128 atoms at four k-points", "program": "VASP 6.6.1 for the supercells and the alignment of the band edges, and our DFT code for the host's permittivities, gap in HSE06 and competing phases, with our own scripts for the search, the relaxations and the size correction", "known_error": "As it's run here, against 10 measured levels of interstitials (all in Si or Ge), this method was 0.08 eV off on average, or 7% of the gap (18% at worst), where guessing mid-gap is 27% off. Any that it didn't find in the gap (2) count as at its edge. That passed our mark. The tests of the method as it's run here weren't blind: the calculation, and our rules for which values count, were refined after results on those cases had been seen, though nothing was fitted to them. Formation energies were checked only for 8 interstitial 3d metals in Si, and were 0.43 eV (16%) from measured ones on average, and mostly too low.", "formation_energies": "They are VASP's, all lowered by 0.03 eV, which is our DFT code's difference from it on single points at a charge of +2, each with its own elements. That is because VASP's PAW files here are lighter."}, "values": {"host_band_gap_in_HSE06_eV": 1.76, "stable_charges": [2, 0], "further_charges_may_be_stable": true, "transition_levels": [{"charges": "+2/0", "above_valence_band_eV": 0.97, "below_conduction_band_eV": 0.78}], "formation_energy_with_fermi_level_at_valence_band_top_eV": {"+2": 0.1, "+1": 1.13, "0": 2.04}, "formation_energy_with_fermi_level_in_mid_gap_eV": 1.85, "growth_for_these_energies": {"favours_the_defect": "most", "chemical_potentials_from_elements_at_0_K_eV": {"Mg": -0.5}, "in_equilibrium_with": ["elemental Al", "solid Mg₃Sb₂ from the Materials Project"]}, "capture_of_a_carrier": {"check_of_the_relaxation_energy": {"method": "r²SCAN+rVV10 in VASP, on its own structures, corrected for each cell's size", "in_the_first_supercell_at_one_k_point_eV": 0.47, "in_128_atoms_with_four_k_points_eV": 0.48}, "charge_before": 0, "captures": "hole", "zero_phonon_line_eV": 0.91, "relaxation_energy_eV": 0.47, "mean_phonon_energy_meV": null, "huang_rhys_factor": null, "classical_barrier_to_nonradiative_capture_eV": null, "emission_peak_if_radiative_eV": 0.44, "emission_width_at_300_K_eV": null}}, "bader_charges": {"method": "Bader's partition of r²SCAN+rVV10's density in our DFT code, on VASP's structures and spins, in units of e. They are usually much smaller than formal charges.", "by_the_cell's_charge": {"+2": {"guest": 1.62, "nearest_neighbours": [{"element": "Al", "count": 4, "mean_charge": 1.71, "in_the_perfect_crystal": 1.84}, {"element": "Sb", "count": 6, "mean_charge": -1.85, "in_the_perfect_crystal": -1.84}]}, "0": {"guest": 1.53, "nearest_neighbours": [{"element": "Al", "count": 1, "mean_charge": 0.42, "in_the_perfect_crystal": 1.84}, {"element": "Sb", "count": 4, "mean_charge": -1.87, "in_the_perfect_crystal": -1.84}]}}}, "second_code": {"method": "Our DFT code repeated the stable states in r²SCAN+rVV10 as single points on VASP's structures and spins, with its own PAW files and its own energies of the elements. It then searched each for a lower electronic state, with the spin free and the atoms held. The structures, the band edges, any change in a larger supercell and any hydrogen-like estimate are taken from the first calculation, so those aren't checked.", "levels_above_valence_band": {"(+2/0)": {"VASP_eV": 0.97, "dft_eV": 0.99, "difference_as_percent_of_the_gap": 1.1}}, "formation_energy_from_the_elements_in_mid_gap": {"VASP_eV": 1.38, "dft_eV": 1.35, "difference_as_percent": -1.9}, "search_by_charge": {"+2": "It found no state more than 0.05 eV lower.", "0": "It found no state more than 0.05 eV lower."}}}, "HSE06": {"method": {"name": "HSE06 supercell at one k-point, with the atoms relaxed from where r²SCAN+rVV10 left them after a search in PBEsol, and corrected for its size, with r²SCAN+rVV10's changes of energy in a larger supercell of 128 atoms at four k-points", "program": "Our DFT code, after the semilocal runs in VASP 6.6.1, with our own scripts for the search, the relaxations and the size correction", "known_error": "As it's run here, against 9 measured levels of interstitials (all in Si or Ge), this method was 0.13 eV off on average, or 12% of the gap (28% at worst), where guessing mid-gap is 26% off. Any that it didn't find in the gap (2) count as at its edge. That missed our pass mark, since it lacked over a fifth of the levels. It gave no value for 1 more. The tests of the method as it's run here weren't blind: the calculation, and our rules for which values count, were refined after results on those cases had been seen, though nothing was fitted to them."}, "values": {"host_band_gap_eV": 1.76, "stable_charges": [2, 0], "further_charges_may_be_stable": true, "transition_levels": [{"charges": "+2/0", "above_valence_band_eV": 0.91, "below_conduction_band_eV": 0.85}]}}, "DD-RSH-CAM": {"method": {"name": "DD-RSH-CAM supercell at one k-point, with the atoms relaxed from where r²SCAN+rVV10 left them after a search in PBEsol, and corrected for its size, with r²SCAN+rVV10's changes of energy in a larger supercell of 128 atoms at four k-points", "program": "Our DFT code, after the semilocal runs in VASP 6.6.1, with our own scripts for the search, the relaxations and the size correction", "known_error": "As it's run here, against 9 measured levels of interstitials (all in Si or Ge), this method was 0.23 eV off on average, or 20% of the gap (54% at worst), and mostly too high, where guessing mid-gap is 26% off. Any that it didn't find in the gap (2) count as at its edge. That missed our pass mark, since it lacked over a fifth of the levels. It gave no value for 1 more. The tests of the method as it's run here weren't blind: the calculation, and our rules for which values count, were refined after results on those cases had been seen, though nothing was fitted to them."}, "values": {"host_band_gap_eV": 1.79, "stable_charges": [2, 0], "further_charges_may_be_stable": true, "transition_levels": [{"charges": "+2/0", "above_valence_band_eV": 0.91, "below_conduction_band_eV": 0.88}]}}}, "agreement": "The functionals r²SCAN+rVV10, HSE06 and DD-RSH-CAM agree that this defect can turn positive (a donor level), and that it is stable at a charge of +2 and 0. A level counts here however deep it is, and needn't dope the crystal. Further charges may be stable in each. The one level that can be compared is (+2/0): r²SCAN+rVV10, HSE06 and DD-RSH-CAM put it 55%, 52% and 51% of the way up their gaps, and differ by 4% of the gap. These results aren't independent: the hybrids start from r²SCAN+rVV10's structures and spins, or from each other's, and try no other charge, and r²SCAN+rVV10 takes HSE06's band edges.", "formation_energy_from_the_elements_in_mid_gap": {"about": "The guest comes from its element at 0 K, and any atom that it replaces returns to its own, so no compound limits their chemical potentials. The Fermi level is in the middle of HSE06's gap, and each method has its own lowest charge there. The elements have r²SCAN's structures and magnetic orders in each method, but for weak moments and moves worth under 0.05 eV, and any change that r²SCAN found in a larger supercell is added in each. Unless it's noted otherwise, the r²SCAN and rev-vdW-DF2 values are VASP's, shifted by our DFT code's difference from it on single points in r²SCAN. The HSE06 value comes from the same code and supercells as its levels, with no dispersion forces. The rev-vdW-DF2 value comes from single points in VASP on r²SCAN's structures and spins, at each charge within 0.5 eV of the lowest in r²SCAN. HSE06's and rev-vdW-DF2's formation energies haven't been checked against measurements. The charge in mid-gap is +2 in r²SCAN+rVV10, +2 in HSE06, 0 in rev-vdW-DF2.", "r²SCAN+rVV10": {"program": "VASP, shifted towards our DFT code", "charge": 2, "energy_eV": 1.35}, "HSE06": {"program": "our DFT code", "charge": 2, "energy_eV": 1.56, "by_charge_with_fermi_level_at_valence_band_top_eV": {"+2": -0.2, "0": 1.62}}, "rev-vdW-DF2": {"program": "VASP, shifted towards our DFT code", "charge": 0, "energy_eV": 1.36}, "agreement": {"on_the_sign": "they agree", "spread_eV": 0.21, "spread_as_percent_of_the_mean_size": 15}}, "explaining_quantities": {"about": "These are for the first supercell, and the charges that came out stable, except those whose energy is only an estimate. Each functional relaxes from the last one's structure, and stops once it's predicted to gain under 8 meV more (16 in r²SCAN, after its first step), so distances may be a few hundredths of an Å off its own minimum, or still the last one's. One k-point can split bonds that should be equal, by as much as 6% for a soft centre in a narrow gap, and so a splitting of that size doesn't show a real distortion. A guest's move off its site may be false too. Orbitals are Kohn–Sham ones at the supercell's one k-point, which misses the band edges, and count from that functional's own valence-band top with no correction for the cell's charge, so they aren't transition levels. The nearest atoms needn't all be bonded.", "host_band_edges_on_r²SCAN+rVV10's_structure_with_the_mean_potentials_aligned": {"r²SCAN+rVV10": {"valence_band_top_eV": 0.0, "conduction_band_bottom_eV": 1.42}, "HSE06": {"valence_band_top_eV": -0.26, "conduction_band_bottom_eV": 1.49}}, "host_static_permittivity_in_r²SCAN_principal_values": [11.5, 11.5, 11.5], "r²SCAN+rVV10": {"moments_and_shares": "within VASP's atomic spheres", "by_charge": {"+2": {"no_atom_moved_in_this_functional": true, "nearest_atoms_Å": {"Al": [2.82, 2.82, 2.84, 2.86], "Sb": [3.07, 3.07, 3.08, 3.08, 3.09, 3.09]}, "largest_move_of_a_host_atom_Å": 0.19, "the_cell's_moment_μB": 0, "highest_filled_orbital": {"eV": -0.19, "percent_on_the_guest": 0}, "lowest_empty_orbital": {"eV": 1.16, "percent_on_the_guest": 24}}, "0": {"nearest_atoms_Å": {"Sb": [2.63, 2.83, 2.83, 2.85], "Al": [2.77]}, "largest_move_of_a_host_atom_Å": 2.43, "the_cell's_moment_μB": 0, "highest_filled_orbital": {"eV": 0.32, "percent_on_the_guest": 1}, "lowest_empty_orbital": {"eV": 1.68, "percent_on_the_guest": 1}}}}, "HSE06": {"moments_and_shares": "Hirshfeld's and Voronoi's, in our DFT code", "by_charge": {"+2": {"no_atom_moved_in_this_functional": true, "nearest_atoms_Å": {"Al": [2.82, 2.82, 2.84, 2.86], "Sb": [3.07, 3.07, 3.08, 3.08, 3.09, 3.09]}, "largest_move_of_a_host_atom_Å": 0.19, "the_cell's_moment_μB": 0, "highest_filled_orbital": {"eV": -0.24, "percent_on_the_guest": 0}, "lowest_empty_orbital": {"eV": 1.45, "percent_on_the_guest": 21}}, "0": {"nearest_atoms_Å": {"Sb": [2.64, 2.84, 2.84, 2.85], "Al": [2.78]}, "largest_move_of_a_host_atom_Å": 2.45, "the_cell's_moment_μB": 0, "highest_filled_orbital": {"eV": 0.36, "percent_on_the_guest": 3}, "lowest_empty_orbital": {"eV": 2.02, "percent_on_the_guest": 1}}}}, "DD-RSH-CAM": {"moments_and_shares": "Hirshfeld's and Voronoi's, in our DFT code", "by_charge": {"+2": {"no_atom_moved_in_this_functional": true, "nearest_atoms_Å": {"Al": [2.82, 2.82, 2.84, 2.86], "Sb": [3.07, 3.07, 3.08, 3.08, 3.09, 3.09]}, "largest_move_of_a_host_atom_Å": 0.19, "the_cell's_moment_μB": 0, "highest_filled_orbital": {"eV": -0.23, "percent_on_the_guest": 0}, "lowest_empty_orbital": {"eV": 1.49, "percent_on_the_guest": 21}}, "0": {"nearest_atoms_Å": {"Sb": [2.64, 2.83, 2.84, 2.84], "Al": [2.78]}, "largest_move_of_a_host_atom_Å": 2.45, "the_cell's_moment_μB": 0, "highest_filled_orbital": {"eV": 0.32, "percent_on_the_guest": 3}, "lowest_empty_orbital": {"eV": 2.06, "percent_on_the_guest": 1}}}}}, "structure": {"host": {"relaxed_in": "r²SCAN+rVV10", "relaxed_by": "our DFT code", "cell": {"a": 6.158}, "sites": [["Al", "4a", 0, 0, 0], ["Sb", "4c", 0.25, 0.25, 0.25]], "starting_structure": "a measured one from the Crystallography Open Database"}, "defect_in_r²SCAN+rVV10": {"supercell_vectors_Å": [[9.237, 0.0, -9.237], [0.0, 9.237, -9.237], [9.237, 9.237, 0.0]], "the_16_nearest_atoms_from_the_guest_by_charge_Å": {"+2": [["Al", -1.62, -1.63, 1.63], ["Al", 1.63, -1.64, -1.62], ["Al", -1.64, 1.64, -1.65], ["Al", 1.66, 1.63, 1.65], ["Sb", 0.01, 3.07, 0.0], ["Sb", -3.07, -0.01, -0.01], ["Sb", -0.01, -0.01, -3.08], ["Sb", 0.02, -0.01, 3.08], ["Sb", 3.09, -0.01, 0.01], ["Sb", 0.0, -3.09, 0.0], ["Al", -1.55, 4.6, 1.56], ["Al", 1.57, 4.61, -1.56], ["Al", -4.62, 1.55, 1.56], ["Al", 1.56, 1.54, -4.62], ["Al", -1.55, 1.54, 4.63], ["Al", 4.63, 1.54, -1.55]], "0": [["Sb", 1.49, 1.54, 1.52], ["Al", -1.62, -1.6, -1.59], ["Sb", 1.34, -1.73, -1.79], ["Sb", -1.75, 1.4, -1.73], ["Sb", -1.8, -1.72, 1.38], ["Al", 2.88, 2.95, -0.18], ["Al", 2.91, -0.14, 2.94], ["Al", -0.2, 2.97, 2.92], ["Al", 2.85, -3.24, -0.21], ["Al", -0.23, -3.26, 2.87], ["Al", 2.86, -0.16, -3.3], ["Al", -0.21, 2.89, -3.28], ["Al", -3.33, -0.15, 2.88], ["Al", -3.3, 2.91, -0.2], ["Al", -3.3, -0.15, -3.28], ["Al", -0.19, -3.29, -3.33]]}}}, "notes": {"on all the methods": ["Charges from +2 to −2 were calculated, in a supercell of 54 atoms whose images lie 13.1 Å apart. There, at one mean-value k-point, away from Γ, VASP relaxed 46 defect structures with PBEsol, and then, with r²SCAN+rVV10, the best at each charge that the defect held. A relaxation stops, often at its first step in the second functional, once it is predicted to gain under 4 meV more in the first or 8 meV in the second (16 after its first step), and that gain is counted. One that runs out of steps may have up to 50 meV left. The size correction (after Kumagai and Oba) uses a static permittivity of 11.5. Of the structures in PBEsol, 28 began from random places, at charges of +2, +1 and 0, and two of these came to no usable end. Where PBEsol left other forms near the best there, the lowest few were relaxed in r²SCAN+rVV10 too. Last, two in PBEsol began from the best structure of a nearby charge. That stage, with its finds carried to nearby charges, lowered the first supercell's own state by 0.71 eV at 0. Since the first supercell's size can decide between close structures, one more of them, at a charge of +2, was relaxed in r²SCAN+rVV10 in a larger one too. No clearly lower state came of that.", "Only its likeliest places and some random ones were calculated, so a lower one may have been missed.", "A guest that takes a host atom's site, and leaves that atom between the others, can count as this defect too, but the search often misses such forms. The values aren't compared with those of the two as separate defects, which may cost less.", "At a charge of 0 it has in effect taken one Al's site in the first supercell, so the atom without a site is the host's.", "Only the nearest neighbours are listed, so longer bonds may be left out.", "Every value leaves out spin–orbit coupling, which in r²SCAN+rVV10 narrows the host's gap by 0.21 eV (14%).", "The host was relaxed with its symmetry kept. On a coarser k-mesh that both codes took, VASP's gap with the supercell's PAW files differs from our DFT code's in HSE06 by +0.052 eV (+3.0%), and in DD-RSH-CAM by +0.204 eV (+11.4%). The conduction-band bottom is set by our DFT code's gap, so depths below it from VASP's cells would change by as much against VASP's own.", "DD-RSH-CAM's share of exact exchange comes from the electronic permittivity in r²SCAN, and wasn't made self-consistent. Fitted to the screening in the random-phase approximation on r²SCAN's bands, its inverse range is 1.14 Å⁻¹.", "The search can still miss a lower structure. In 91 settled defects of a random sample, twelve further random starting structures at each charge that they held lowered the least energy at some Fermi level by over 0.1 eV in 11, in r²SCAN's first supercell. The median of those falls was 0.4 eV (17% of the gap), and the largest 1.9 eV. Counting unstable charges too, 27 of 424 states fell by over 0.1 eV. This record's values include no such further random structures.", "To scale any error here, 0.1 eV is 5.7% of this crystal's gap in HSE06. The tests and other runs of ours that the methods' notes cite mostly used earlier builds of the programs."], "on r²SCAN+rVV10": ["Aligned by the mean electrostatic potential, HSE06's valence-band top lies 0.26 eV below r²SCAN+rVV10's, and its conduction-band bottom 0.07 eV above r²SCAN+rVV10's, whose gap is 1.42 eV with the supercell's settings. Unless it is said below, a deep level stays put while those edges move, so its depth changes by that edge's shift.", "With r²SCAN+rVV10, VASP also relaxed the states that are stable or nearly so in a larger supercell, of 128 atoms whose images lie 17.4 Å apart, and corrected them likewise. That changed their energies by −0.06 eV at +2, −0.02 eV at +1 and −0.02 eV at 0. In that cell they and the perfect crystal were last relaxed with four k-points in place of one, which by itself changed their energies by up to 0.02 eV. The results include those changes, while the structures and the relaxation that follows a capture are the first cell's. Any other charge takes the change of the nearest one that was repeated. Counting from the valence-band top, the first cell alone gave (+2/0) at 0.95 eV.", "The level (+2/0) takes more than one electron at once, but there the charge +1 lies 0.06 eV higher, so near that a negative U isn't shown.", "At a charge of +2, it has 4 Al at 2.82 to 2.86 Å and 6 Sb at 3.08 Å. At a charge of 0, it has 4 Sb at 2.63 to 2.85 Å and 1 Al at 2.77 Å, and one Al atom has moved 2.4 Å away from it.", "From its element at 0 K, whatever else that would form, it costs 0.50 eV less.", "At a charge of 0 the defect can capture a hole from the valence-band top, which frees 0.91 eV. The atoms then rearrange, by 18.1 amu^½ Å in mass-weighted distance, and give 0.47 eV to phonons, so the emission peaks at 0.44 eV. An atom moves by 1.5 Å or more, even to the nearest copy of the final structure. Any error in HSE06's gap passes into these energies. So this capture's relaxation may include a step from one well to another, which one pair of parabolas doesn't describe, and no phonon energy, Huang–Rhys factor, barrier or width is given. This capture is at the level (+1/0), 0.91 eV above the valence-band top and 0.85 eV below the conduction-band bottom. That isn't among the levels above, since the state at a charge of +1 misses being stable by 0.06 eV where it comes nearest. In that state, with one unpaired electron and 35% of the atoms' spin on one Mg, it has 4 Al at 2.82 Å and 6 Sb at 3.08 Å. In our tests of an earlier version of this method in GaN, emission peaks were 0.15 to 0.9 eV too low, or 4 to 26% of its gap. The guest has a host atom's site at a charge of 0 but not at +1, so the zero-phonon line and any relaxation energy include that rearrangement, which a capture may not bring about.", "These further numbers aren't settled. At a charge of +1 the search for a trapped electron found one that is bound by 0.84 eV, but only 25% of it lies on its leading atom. The distortion that traps the electron costs 0.07 eV, so that its light would peak at 0.85 eV.", "The chemical potentials rest on energies at 0 K in r²SCAN+rVV10, by our DFT code, of the elements, the host and any competing phases, each relaxed within its symmetry and searched for lower magnetic states in small cells. Those phases were picked from lists of known and predicted crystals by earlier calculations and learned potentials' estimates, so one may have been missed. Unmeasured cells that seem to be only the host with a little of the guest weren't counted."], "on HSE06": ["Our DFT code then relaxed the perfect cell and three of the defect's structures in HSE06, on the same lattice but without dispersion forces. The perfect cell's atoms hardly moved. The valence-band top is the perfect cell's highest level, moved by HSE06's step from its k-point to the true top, and the gap of 1.8 eV is HSE06's by our DFT code.", "At each structure's end our DFT code searched for a lower electronic state, with the net spin free. The atoms were held in that search, so it can miss a state that is lower only once they have moved. For the states that count it found none more than 0.03 eV lower.", "With r²SCAN+rVV10, VASP also relaxed the states that are stable or nearly so in a larger supercell, of 128 atoms whose images lie 17.4 Å apart, and corrected them likewise. That changed their energies by −0.06 eV at +2, −0.02 eV at +1 and −0.02 eV at 0. In that cell they and the perfect crystal were last relaxed with four k-points in place of one, which by itself changed their energies by up to 0.02 eV. HSE06 wasn't run in that cell, and its energies at those charges are given the same changes. Any other charge takes the change of the nearest one that was repeated.", "As the Fermi level rises through the gap, the defect's charge goes from +2 to 0. (+2/0) lies 0.91 eV above the valence-band top and 0.85 eV below the conduction-band bottom. It takes more than one electron at once, but there the charge +1 lies 0.08 eV higher, so near that a negative U isn't shown. No negative state was found to be stable in the gap.", "Counting from the valence-band top, the study from r²SCAN+rVV10's energies, in the same gap, has (+2/0) at 0.97 eV.", "At a charge of +2, it has 4 Al at 2.82 to 2.86 Å and 6 Sb at 3.08 Å. At a charge of 0, it has 4 Sb at 2.64 to 2.85 Å and 1 Al at 2.78 Å, and one Al atom has moved 2.4 Å away from it.", "The defect's own relaxation in HSE06 gained 0.00 eV at +2, 0.00 eV at +1 and 0.01 eV at 0.", "The following capture's numbers are only for information, and aren't settled, since one of its two states isn't counted as stable. At a charge of +1 the defect can capture an electron from the conduction-band bottom, which frees 0.93 eV. The atoms then rearrange, by 18.2 amu^½ Å in mass-weighted distance, and give 0.66 eV to phonons, so the emission peaks at 0.28 eV. An atom moves by 1.5 Å or more, even to the nearest copy of the final structure. Any error in HSE06's gap passes into these energies. So this capture's relaxation may include a step from one well to another, which one pair of parabolas doesn't describe, and no phonon energy, Huang–Rhys factor, barrier or width is given. This capture is at the level (+1/0), 0.82 eV above the valence-band top and 0.93 eV below the conduction-band bottom. That isn't among the levels above, since the state at a charge of +1 misses being stable by 0.08 eV where it comes nearest. In that state, with one unpaired electron, it has 4 Al at 2.82 Å and 6 Sb at 3.08 Å. The guest has a host atom's site at a charge of 0 but not at +1, so the zero-phonon line and any relaxation energy include that rearrangement, which a capture may not bring about."], "on DD-RSH-CAM": ["Our DFT code then relaxed the perfect cell and three of the defect's structures in DD-RSH-CAM, on the same lattice but without dispersion forces. The perfect cell's atoms hardly moved. The valence-band top is the perfect cell's highest level, moved by DD-RSH-CAM's step from its k-point to the true top, and the gap of 1.8 eV is DD-RSH-CAM's by our DFT code. DD-RSH-CAM's share of exact exchange falls from 100% at short range to 10% at long range, which is the inverse of the crystal's electronic permittivity, and is half way between at 0.4 Å.", "At each structure's end our DFT code searched for a lower electronic state, with the net spin free. The atoms were held in that search, so it can miss a state that is lower only once they have moved. For the states that count it found none more than 0.03 eV lower.", "With r²SCAN+rVV10, VASP also relaxed the states that are stable or nearly so in a larger supercell, of 128 atoms whose images lie 17.4 Å apart, and corrected them likewise. That changed their energies by −0.06 eV at +2, −0.02 eV at +1 and −0.02 eV at 0. In that cell they and the perfect crystal were last relaxed with four k-points in place of one, which by itself changed their energies by up to 0.02 eV. DD-RSH-CAM wasn't run in that cell, and its energies at those charges are given the same changes. Any other charge takes the change of the nearest one that was repeated.", "As the Fermi level rises through the gap, the defect's charge goes from +2 to 0. (+2/0) lies 0.91 eV above the valence-band top and 0.88 eV below the conduction-band bottom. It takes more than one electron at once, but there the charge +1 lies 0.06 eV higher, so near that a negative U isn't shown. No negative state was found to be stable in the gap.", "Counting from the valence-band top, the study from r²SCAN+rVV10's energies, in HSE06's gap of 1.8 eV, has (+2/0) at 0.97 eV. That puts (+2/0) 0.78 eV below HSE06's conduction-band bottom.", "At a charge of +2, it has 4 Al at 2.82 to 2.86 Å and 6 Sb at 3.08 Å. At a charge of 0, it has 4 Sb at 2.64 to 2.84 Å and 1 Al at 2.78 Å, and one Al atom has moved 2.4 Å away from it.", "The defect's own relaxation in DD-RSH-CAM gained 0.00 eV at +2, 0.00 eV at +1 and 0.01 eV at 0.", "The following capture's numbers are only for information, and aren't settled, since one of its two states isn't counted as stable. At a charge of +1 the defect can capture an electron from the conduction-band bottom, which frees 0.94 eV. The atoms then rearrange, by 18.2 amu^½ Å in mass-weighted distance, and give 0.59 eV to phonons, so the emission peaks at 0.34 eV. An atom moves by 1.5 Å or more, even to the nearest copy of the final structure. Any error in DD-RSH-CAM's gap passes into these energies. So this capture's relaxation may include a step from one well to another, which one pair of parabolas doesn't describe, and no phonon energy, Huang–Rhys factor, barrier or width is given. This capture is at the level (+1/0), 0.86 eV above the valence-band top and 0.94 eV below the conduction-band bottom. That isn't among the levels above, since the state at a charge of +1 misses being stable by 0.06 eV where it comes nearest. In that state, with one unpaired electron, it has 4 Al at 2.82 Å and 6 Sb at 3.08 Å. The guest has a host atom's site at a charge of 0 but not at +1, so the zero-phonon line and any relaxation energy include that rearrangement, which a capture may not bring about."]}, "run_times": ["HSE06 single point, with a search for lower states, in our DFT code (54 atoms): 125 s on 8 vCPUs (AMD EPYC).", "HSE06 relaxation, with a search for lower states, in our DFT code, 2 runs (54 to 55 atoms): 87 to 149 s each on 8 vCPUs (AMD EPYC).", "HSE06 band edges of the host in our DFT code (2 atoms): 5 s on 16 vCPUs (AMD EPYC).", "HSE06 relaxation, with a search for lower states, in our DFT code, 3 runs (55 atoms): 11 to 14 s each on one H200.", "DD-RSH-CAM single point, with a search for lower states, in our DFT code (54 atoms): 146 s on 8 vCPUs (AMD EPYC).", "DD-RSH-CAM relaxation, with a search for lower states, in our DFT code, 2 runs (54 to 55 atoms): 109 to 302 s each on 8 vCPUs (AMD EPYC, Intel Xeon).", "DD-RSH-CAM band edges of the host in our DFT code (2 atoms): 6 s on 16 vCPUs (AMD EPYC).", "DD-RSH-CAM relaxation, with a search for lower states, in our DFT code, 3 runs (55 atoms): 16 to 17 s each on one H200.", "HSE06 single point, with a search for lower states, in our DFT code (55 atoms): 8 s on one H200.", "DD-RSH-CAM single point, with a search for lower states, in our DFT code (55 atoms): 10 s on one H200.", "HSE06 single point of a reference in our DFT code (2 atoms): 17 s on 8 vCPUs (AMD EPYC).", "r²SCAN+rVV10 single point, with a search for lower states, in our DFT code, 3 runs (54 to 55 atoms): 25 to 56 s each on 8 vCPUs (AMD EPYC, Intel Xeon).", "r²SCAN+rVV10 single point of a reference in our DFT code (2 atoms): 11 s on 8 vCPUs (Intel Xeon)."]}